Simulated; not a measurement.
{"formula": "K2O", "space_group": "Fm-3m", "property": "relaxed structure and ground state", "method": {"name": "r²SCANh", "program": "dft", "in_general": "The crystal is relaxed with density functional theory in a plane-wave PAW code, using r²SCANh, a hybrid of r²SCAN with a tenth of exact exchange, with spin. DFT starts from a learned potential's guess (PET-MAD or PET-OMat) where that lies near the starting structure, and from the starting structure too where the guess goes far. A few collinear magnetic orders are tried wherever a moment survives, and the relaxation keeps the starting symmetry unless such an order lowers it. All this is at 0 K, for perfectly ordered crystals, without zero-point energy, spin–orbit coupling, a Hubbard U or long-range dispersion forces. Here r²SCAN relaxes each crystal first and searches its magnetic orders. r²SCANh then relaxes it again on a coarser k-mesh, and its energy is corrected to the usual mesh by the change that r²SCAN shows between the two. That leaves an error of about 2 meV per atom in an insulator, and up to 20 in a metal. Where both functionals give a crystal no moments and a gap of over 0.15 eV, and r²SCAN shows that the coarser mesh displaces its structure, that is corrected in the same way."}, "structure": {"cell": {"a": 6.349}, "sites": [["K", "8c", 0.25, 0.25, 0.25], ["O", "4a", 0, 0, 0]], "relaxed_in": "r²SCANh", "starting_structure": "a measured one from the Crystallography Open Database", "before_relaxation": {"space_group": "Fm-3m", "cell": {"a": 6.436}, "sites": [["K", "8c", 0.25, 0.25, 0.25], ["O", "4a", 0, 0, 0]]}}, "values": {"volume_Å3_per_atom": 21.33, "density_g_per_cm3": 2.44, "formation_energy_eV_per_atom": -1.142, "band_gap_eV": 2.98, "least_direct_gap_eV": 3.51, "magnetic_order": "none"}, "measured": ["Measured at an unlisted temperature: a = 6.436 Å (Zintl et al., Zeitschrift für Elektrochemie und angewandte physikalische Chemie 40, 588, 1934; COD 1010878). Cells that old were often given in kX units, and so may be 0.2% too short. The relaxed volume is 4.0% smaller."], "notes_on_the_results": {"notes": ["Relaxed K₂O: space group Fm-3m, 3 atoms in the primitive cell, 21.33 Å³ per atom, 2.44 g/cm³", "Neighbours: K has 4 O at 2.75 Å [KO₄ tetrahedron]. O has 8 K at 2.75 Å [OK₈ cube]. The shortest K–K distance is 3.17 Å.", "Formation energy: −1.142 eV per atom, from bcc K (space group Im-3m) and O₂ molecules.", "Magnetism: no moments.", "r²SCAN had relaxed the crystal to 21.47 Å³ per atom.", "Band gap (r²SCANh): 2.98 eV, indirect, from X to Γ. The least direct gap is 3.51 eV, at Γ. On this structure r²SCAN's gap is 2.28 eV, and its least direct gap is 2.80 eV."]}, "run_times": {"this_calculation": ["r²SCAN single point, 4 runs (3 atoms): from 4 s (5×5×5 k-mesh, spin-polarised) to 6 s (9×9×9 k-mesh) on 4 vCPUs (AMD EPYC), summing to 19 s.", "r²SCAN relaxation (3 atoms, 5×5×5 k-mesh, 2 steps): 5 s on 4 vCPUs (AMD EPYC).", "r²SCANh relaxation (3 atoms, 5×5×5 k-mesh, 4 steps): 6 s on 16 vCPUs (AMD EPYC).", "r²SCAN single point with band energies, 3 runs (3 atoms, 5×5×5 k-mesh): from 3 s (bands at 12 k-points) to 6 s (bands at 48 k-points) on 4 vCPUs (AMD EPYC), summing to 13 s.", "r²SCANh single point with band energies (3 atoms, 5×5×5 k-mesh, bands at 1 k-point): 8 s on 16 vCPUs (AMD EPYC).", "Together these used 6.2 vCPU-minutes."]}}